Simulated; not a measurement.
{"formula": "TiFe3Co4", "space_group": "Pmmm", "property": "plasma frequency and Fermi velocity", "method": {"name": "r²SCAN", "program": "The DFT code and BoltzTraP2 26.3.1", "known_error": "In our tests on 28 metals, its plasma frequencies missed the measured ones by 13% in the median and were mostly too high, most of all in the magnets Fe and FeSn, at 1.7 and 2.6 times the measured."}, "notes": ["BoltzTraP2 interpolated the bands from 892 irreducible k-points. The sums over the Fermi surface are at 300 K, without spin–orbit coupling. The plasma frequency is Drude's, unscreened. All electrons are taken to have one mean free path λ, which isn't calculated. Correlations that make electrons heavier are left out.", "These are the figures of the magnetic order that is given, and can change much with that order.", "The remaining notes are on the crystal's structure and ground state.", "r²SCAN puts the magnetic metals Cr, Fe and Co too low in energy beside many of their compounds, so one that has been made can seem unstable, most of all where that element is among its competing phases.", "r²SCAN can give a metal moments that are too large, or that the real one lacks, and can choose the wrong order."], "values": {"plasma_frequency_eV": 4.04, "rms_fermi_velocity_1e5_m_per_s": 4.61, "resistivity_times_mean_free_path_1e-16_ohm_m2": 15.4, "lowest_plasma_frequency_eV": 3.43, "highest_plasma_frequency_eV": 4.5, "resistivity_times_mean_free_path_along_best_axis_1e-16_ohm_m2": 13.3, "resistivity_times_mean_free_path_along_worst_axis_1e-16_ohm_m2": 20.0, "spin_polarisation_of_current_percent": 51}, "structure": {"cell": {"a": 2.888, "b": 4.049, "c": 8.126}, "sites": [["Ti", "1a", 0, 0, 0], ["Fe", "1c", 0, 0, 0.5], ["Fe", "2r", 0, 0.5, 0.2535], ["Co", "1f", 0.5, 0.5, 0], ["Co", "1h", 0.5, 0.5, 0.5], ["Co", "2s", 0.5, 0, 0.2568]], "relaxed_in": "r²SCAN", "starting_structure": "a calculated one from the Alexandria database"}, "ground_state": {"method": "r²SCAN", "program": "dft", "energy_above_hull_meV_per_atom": 25, "magnetic_order": "ferromagnetic"}, "notes_on_the_results": {"notes": ["The plasma frequency is 4.50 eV along b, 4.11 along a and 3.43 along c, with a root mean square of 4.04.", "The resistivity times λ is 13.3 × 10⁻¹⁶ Ω m² along b, 14.2 along a and 20.0 along c, with a harmonic mean of 15.4.", "The mean plasma frequency is 3.50 eV for the majority spin and 2.01 eV for the minority spin, which add in squares. In these sums the two spins have 0.18 and 0.17 states per eV and atom, with root-mean-square velocities of 5.52 and 3.32 × 10⁵ m/s. With one relaxation time, the current's spin polarisation is 51%, in favour of the majority spin."]}, "run_times": {"this_property": ["r²SCAN single point with band energies, 6 runs (8 atoms, 900 k-points, spin-polarised): from 14 s (bands at 360 k-points) to 34 s (bands at 320 k-points) on 16 vCPUs (AMD EPYC), summing to 2.2 min.", "BoltzTraP2, band interpolation and Boltzmann transport, 3 runs (8 atoms): from 11 s (16 bands, 138 irreducible k-points) to 15 s (16 bands, 892 irreducible k-points) on 4 vCPUs (AMD EPYC), summing to 41 s.", "Together these used 39 vCPU-minutes."]}}